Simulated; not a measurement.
{"formula": "SrSiO3", "space_group": "P-1", "property": "point defect", "of": {"defect": "interstitial Sr"}, "method": {"name": "r²SCAN supercell at one k-point, searched from several starting structures in PBEsol, relaxed in VASP, given its energies by single points in our DFT code, corrected for its size, and set against HSE06's band edges", "program": "VASP 6.6.1 for the supercells' structures, with our DFT code for their energies, our DFT code for the band edges and the permittivity, and pydefect 0.10.1 for the correction", "known_error": "This sort of defect wasn't checked systematically, but donors' levels deeper than 0.1 eV were 0.4 eV from measured ones on average, and anion vacancies' 0.6 eV; formation energies were 0.5 eV off for Schottky and Frenkel pairs, nearly all in halides, and a like calculation of neutral oxygen vacancies was 0.8 eV off. All those tests but the oxygen vacancies' had VASP's energies for the supercells, and not our DFT code's. The cells weren't relaxed again in our DFT code, which would usually change the energies only slightly. A capture's relaxation and emission peak are more sensitive to that."}, "notes": ["Charges from +2 to 0 were calculated, in a supercell of 90 atoms whose images lie 11.0 Å apart. There, at one mean-value k-point, away from Γ, VASP relaxed seven defect structures with PBEsol, and then, with r²SCAN, the best at each charge that the defect held. A relaxation stops, often at its first step in the second functional, once it is predicted to gain under 4 meV more in the first or 8 meV in the second, and that gain is counted. One that runs out of steps may have up to 50 meV left. The size correction (after Kumagai and Oba) uses a static permittivity of 7.7 to 8.3 by axis.", "Only its likeliest places were calculated, so a lower one may have been missed. Only the nearest neighbours are listed, so longer bonds may be left out. HSE06 often makes so wide a gap too narrow, by a few tenths of an eV or, in the widest, by over 2 eV, so levels may lie further from one edge or both than is given, and one just inside the true gap may be missed. The edges' error also passes into the formation energies of charged states, and of those with a shallow or localised carrier.", "The remaining notes are on the crystal's structure and ground state.", "A real form can lie above another if it is made at high pressure or temperature. DFT can also misrank two forms, as r²SCAN puts rutile above anatase, and hcp Co above bcc.", "The gap in r²SCAN is typically 20 to 30% too narrow, by our tests."], "caution": "Some of these results are doubtful; see the notes after them.", "structure": {"cell": {"a": 6.944, "b": 6.957, "c": 9.705, "alpha": 69.54, "beta": 83.24, "gamma": 75.49}, "sites": [["Sr", "2i", 0.0789, 0.4124, 0.3373], ["Sr", "2i", 0.2402, 0.251, 0.9976], ["Sr", "2i", 0.4127, 0.7704, 0.349], ["Si", "2i", 0.0445, 0.0179, 0.7044], ["Si", "2i", 0.2691, 0.7698, 0.9786], ["Si", "2i", 0.3849, 0.6636, 0.7071], ["O", "2i", 0.0318, 0.7413, 0.3943], ["O", "2i", 0.1335, 0.6034, 0.0554], ["O", "2i", 0.1363, 0.1009, 0.2611], ["O", "2i", 0.1373, 0.9937, 0.862], ["O", "2i", 0.2342, 0.8939, 0.622], ["O", "2i", 0.2731, 0.4756, 0.7377], ["O", "2i", 0.3822, 0.8371, 0.0824], ["O", "2i", 0.4254, 0.3718, 0.4004], ["O", "2i", 0.4403, 0.6866, 0.8612]], "relaxed_in": "r²SCAN", "starting_structure": "a calculated one from the Materials Project"}, "values": {"host_band_gap_eV": 6.19, "stable_charges": [2, 1, 0], "further_charges_may_be_stable": true, "transition_levels": [{"charges": "+2/+1", "above_valence_band_eV": 4.74, "below_conduction_band_eV": 1.45}, {"charges": "+1/0", "above_valence_band_eV": 5.71, "below_conduction_band_eV": 0.48}], "formation_energy_with_fermi_level_at_valence_band_top_eV": {"+2": -4.68, "+1": 0.06, "0": 5.77}, "formation_energy_with_fermi_level_in_mid_gap_eV": 1.51, "growth_for_these_energies": {"favours_the_defect": "most", "chemical_potentials_from_elements_at_0_K_eV": {"Sr": -2.07}, "in_equilibrium_with": ["elemental Si", "solid Sr₂SiO₄ from the Materials Project"]}, "opposite_growth": {"chemical_potentials_from_elements_at_0_K_eV": {"Sr": -6.11}, "in_equilibrium_with": ["O₂ gas at 1000 K and 1 bar", "solid SiO₂ from the Materials Project"], "adds_to_formation_energy_eV": 4.04}, "unpaired_electrons": {"+2": 0, "+1": 1, "0": 0}, "capture_of_a_carrier": {"charge_before": 1, "captures": "hole", "zero_phonon_line_eV": 4.74, "relaxation_energy_eV": 1.15, "mean_phonon_energy_meV": 45, "huang_rhys_factor": null, "classical_barrier_to_nonradiative_capture_eV": null, "emission_peak_if_radiative_eV": 3.59, "emission_width_at_300_K_eV": 0.64}}, "ground_state": {"method": "r²SCAN", "program": "our DFT code", "energy_above_hull_meV_per_atom": 16, "magnetic_order": "none"}, "notes_on_the_results": {"notes": ["Aligned by the mean electrostatic potential, HSE06's valence-band top lies 0.81 eV below r²SCAN's, and its conduction-band bottom 0.23 eV above r²SCAN's, whose gap is 5.15 eV with the supercell's settings. Unless it is said below, a deep level stays put while those edges move, so its depth changes by that edge's shift.", "The formation energies and levels are from single points in our DFT code with r²SCAN, at the same k-point, on the structures that VASP relaxed: the perfect cell's and the defect's at charges of +2, +1 and 0. The elements' energies are our DFT code's too, as the chemical potentials are. The structures, the spins, the orbitals that decide which states count and the relaxation that follows a capture are VASP's. So are r²SCAN's own gap and band edges above, and the energy by which the perfect crystal traps a carrier, which therefore compares only roughly with the energies here.", "At a charge of +2, it has 6 O at 2.35 to 2.71 Å. At a charge of +1, with one unpaired electron and 50% of the atoms' spin on one Sr, it has 5 O at 2.43 to 2.71 Å. At a charge of 0, it has 5 O at 2.47 to 2.96 Å and 1 Si at 3.00 Å.", "From its element at 0 K, whatever else that would form, it costs 2.07 eV less.", "At a charge of +1 the defect can capture a hole from the valence-band top, which frees 4.74 eV. The atoms then move, by 8.6 amu^½ Å in mass-weighted distance, and give 1.15 eV to phonons, so the emission peaks at 3.59 eV. Of that relaxation, 0.46 eV is the correction for the cell's size, mostly for the ions' polarisation beyond it. The motion and its forces are only those within the cell. By the forces that set off that motion, the phonons' mean energy is 45 meV. That makes the band 0.54 eV wide at half its height in the cold, and 0.64 eV at 300 K. The classical barrier to capture and the Huang–Rhys factor are too sensitive to the small forces that were left on the initial structure to be given. Any error in HSE06's gap passes into these energies. Stiff modes rule the phonons' mean energy, and far softer ones the atoms' motion, so a Huang–Rhys factor made from that energy couldn't be trusted. The hole is taken from its band's edge, though by this method it first traps itself in this crystal, by 0.95 eV, which would lower the zero-phonon line by as much. In our tests in GaN, this method's emission peaks were 0.15 to 0.9 eV too low.", "No run was made at a negative charge, since the search stops where PBEsol shows no level of the defect's own for more electrons, so such a state isn't ruled out.", "O₂ is taken as no richer than at 1000 K and 1 bar, and all else is at 0 K. With the Fermi level less than 2.34 eV above the valence-band top its energy is below zero, so it would form until it had pushed the Fermi level back.", "The remaining notes are on the crystal's structure and ground state.", "The crystal lies 16 meV per atom above another structure of this formula, a measured one (COD 2006166) in space group C2/c."]}, "run_times": {"this_property": ["Our DFT code, r²SCAN single point (30 atoms, 24 k-points): 8 s on 16 vCPUs (AMD EPYC).", "Our DFT code, r²SCAN single point, 4 runs (1 k-point): from 36 s (91 atoms, charged cell) to 78 s (91 atoms, spin-polarised, charged cell) on 4 vCPUs (Intel Xeon), summing to 3.4 min.", "Our DFT code, HSE06 single point with band energies (30 atoms, 18 k-points, bands at 3 k-points): 2.3 min on 16 vCPUs (AMD EPYC).", "Our DFT code, r²SCAN single point with band energies (30 atoms, 60 k-points, bands at 4 k-points): 12 s on 16 vCPUs (AMD EPYC).", "Our DFT code, r²SCAN DFPT Γ-point phonons, permittivity and Born charges with their ground state (30 atoms, 24 k-points, further k-points of its own for the field's response): 94 s on 16 vCPUs (AMD EPYC).", "pydefect, finite-size charge corrections, 9 runs: 2 to 4 s each on 4 vCPUs (AMD EPYC), summing to 23 s.", "Its runs, timed or not, include those on the perfect crystal, and any on an element, but not those behind its hull of competing phases."]}}